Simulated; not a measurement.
{"formula": "CaPtAs2", "space_group": "P2/m", "property": "optical response and colour of a metal", "method": {"name": "r²SCAN", "program": "dft", "known_error": "In our tests on 21 metals, its reflectance near 633 nm missed the measured one by 4 percentage points in the median, but by 19 to 28 in copper, TiN and AuAl₂, and in an earlier test by 38 in VN."}, "notes": ["The spectrum is that of independent particles, without local fields or spin–orbit coupling. The free electrons' damping isn't calculated, but taken as 0.1 eV. The transitions between bands are smeared by 0.1 eV, and their lifetimes, which would smooth peaks and dips, are left out.", "A reflectance is a flat surface's at normal incidence, and the colour is that of its mirror reflection in daylight. They and ε are means over polarisations. The film is free-standing and has that mean ε, and the sunlight is AM1.5G. The sphere is far smaller than the wavelength, and a value for a range is a mean over photon energy.", "The lowest plasmon is taken as the first energy at which ε₁ rises through zero with an ε₂ under 2, or under 5 if that zero is sharp. The strongest peak of energy loss can lie far higher. Over 8 eV ε₁ often grazes zero, so the plasmon can be many eV wide, and another zero could have counted. Its energy hasn't been tested against measurement."], "structure": {"cell": {"a": 4.747, "b": 3.977, "c": 4.681, "beta": 99.86}, "sites": [["Ca", "1a", 0, 0, 0], ["Pt", "1g", 0.5, 0, 0.5], ["As", "2n", 0.2463, 0.5, 0.6507]], "relaxed_in": "r²SCAN", "starting_structure": "a calculated one from the Alexandria database"}, "values": {"unscreened_plasma_energy_of_free_electrons_eV": 2.66, "least_unscreened_plasma_energy_over_polarisations_eV": 1.89, "polarisation_of_plasmon_and_onset": "in the direction in which the crystal conducts best", "lowest_plasmon_eV": 13.76, "interband_onset_eV": null, "reflectance_percent": {"450 nm": 43, "550 nm": 42, "633 nm": 41, "650 nm": 41}, "permittivity_at_633_nm": {"ε1": 8.0, "ε2": 13}, "interband_ε2": {"0.5 eV": 2.5, "0.75 eV": 3.7, "1 eV": 4.9, "1.25 eV": 9.6, "1.5 eV": 19, "2 eV": 13, "3 eV": 11, "5 eV": 10}, "colour_CIELAB": {"L*": 70, "a*": 0, "b*": -1, "C*": 1}, "sunlight_absorbed_by_an_opaque_piece_percent": 59, "daylight_through_a_10_nm_film_percent": 31, "width_of_hyperbolic_range_eV": 0.0, "absorption_of_a_small_sphere_in_water_um2_per_um3": {"400 to 700 nm": 12, "700 to 1350 nm": 3.2}, "mean_interband_ε2_from_800_to_2500_nm": 7.7}, "ground_state": {"method": "r²SCAN", "program": "dft", "energy_above_hull_meV_per_atom": 77, "magnetic_order": "none"}, "notes_on_the_results": {"notes": ["The free electrons' plasma energy is 2.66 eV (3.2 perpendicular to the bc plane, 2.7 along b and 1.9 along c). The plasmon is given for light polarised in the direction in which the crystal conducts best. That polarisation's ε₁ first rises through zero at 0.67 eV, but with an ε₂ of 12 that is too damped to count as a plasmon. The lowest zero that is sharp, or has little loss, is the plasmon at 13.76 eV.", "Up to 8 eV, the mean ε₂ of the transitions between bands has a local peak of 19 at 1.6 eV. For light polarised in the direction in which the crystal conducts best, the ε₂ of the transitions between bands is already over 1 at 0.3 eV, the lowest energy that is looked at, so no onset is given. A clear window, in which it stays under 1 just above the plasmon, is looked for only where the plasmon lies under 5 eV.", "At 633 nm, by axis, ε is 5.9 + 13i at 31° from a, 7.0 + 17i along b and 11 + 8.6i at 40° from c. Depending on the polarisation, the reflectance runs from 31 to 46%, a contrast of 15 points.", "Between 0.5 and 5 eV, a small sphere of it in water absorbs with its most prominent peak at 0.52 eV, where its cross-section for each volume is 6.8 μm² per μm³ and ε is −3.8 + 5.2i for the polarisation that absorbs most. By 5 eV that cross-section has risen further, to 42. The sphere's plasmon needs ε₁ near −3.5 and a small ε₂.", "From 5.04 eV to 7.10 eV, ε₁ is negative for one polarisation and positive for another, and that is the widest of several such stretches. But to count as hyperbolic it has to be larger in size than ε₂ in both, and no such range is 0.05 eV wide. Within that stretch it comes nearest at 6.40 eV, where ε is −3.2 + 7.4i at 15° from a and 2.4 + 6.5i at 25° from c."]}, "run_times": {"this_property": ["r²SCAN single point with independent-particle optics (4 atoms, 672 k-points, 336-point k-mesh for the optics, 66 bands, k·p interpolation between the k-points): 42 s on 4 vCPUs (AMD EPYC)."]}}